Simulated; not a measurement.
{"formula": "LaCuSe2", "space_group": "P2_1/c", "property": "spin–orbit splittings at the band edges", "method": {"name": "r²SCAN with spin–orbit coupling", "program": "dft", "known_error": "In our tests on 11 semiconductors with no atom heavier than tellurium, r²SCAN's split-off energies were typically 5% under the measured ones (in Carrier and Wei, arXiv:cond-mat/0403409), while its gaps are usually too narrow, and its spin splittings have had only one test against measurement (Sakano et al., arXiv:1205.3005)."}, "notes": ["The bands, and so the gap, were made self-consistent with spin–orbit coupling, with no atom moved.", "The crystal has an inversion, which with time reversal keeps every level twofold, so no band's spins are split.", "Coordinates of k are in the reciprocal axes of the conventional cell.", "The remaining notes are on the crystal's structure and ground state.", "A crystal with this formula and space group has been made, but this one began from another, predicted structure, and needn't have the same arrangement of atoms.", "r²SCAN+rVV10 puts Cu's and Ag's filled d levels too high, so such a compound's gap is typically 0.6 to 1.1 eV too narrow, and can close."], "caution": "The crystal's structure or ground state is in some doubt; see the notes after the results.", "values": {"r²SCAN_gap_without_the_coupling_eV": 0.23, "r²SCAN_gap_with_the_coupling_eV": 0.23, "valence_top_at": "zone-boundary point k = (0.5, 0, 0)", "conduction_bottom_at": "zone-boundary point k = (0.5, 0, 0)", "valence_spin_splitting_meV": 0, "valence_spin_splitting_coefficient_α_eV_Å": 0, "conduction_spin_splitting_meV": 0, "conduction_spin_splitting_coefficient_α_eV_Å": 0}, "structure": {"cell": {"a": 6.796, "b": 7.114, "c": 8.148, "beta": 107.51}, "sites": [["La", "4e", 0.2704, 0.2143, 0.4436], ["Cu", "4e", 0.2411, 0.7363, 0.6755], ["Se", "4e", 0.06, 0.7079, 0.8828], ["Se", "4e", 0.5004, 0.0084, 0.2294]], "relaxed_in": "r²SCAN+rVV10", "starting_structure": "a calculated one from the Alexandria database"}, "ground_state": {"method": "r²SCAN+rVV10", "program": "dft", "energy_above_hull_meV_per_atom": 46, "magnetic_order": "none"}, "notes_on_the_results": {"notes": ["Without the coupling, neither edge is a threefold level that lies clear of the other bands, so no split-off energy is given.", "The remaining notes are on the crystal's structure and ground state.", "The crystal's relaxation moved far from the starting structure.", "The crystal lies 46 meV per atom above another structure of this formula, a measured one (COD 1532579) in space group P2_1/c too but with its atoms arranged differently."]}, "run_times": {"this_property": ["r²SCAN single point (16 atoms, 24 k-points): 15 s on 4 vCPUs (AMD EPYC).", "r²SCAN single point (16 atoms, 120 k-points): 12 s on 16 vCPUs (AMD EPYC).", "r²SCAN single point with band energies, 2 runs (16 atoms, 60 k-points): 12 s (bands at 17 k-points) and 28 s (bands at 131 k-points) on 16 vCPUs (AMD EPYC).", "r²SCAN+SOC single point with band energies (16 atoms, 40 k-points, with a search for the band edges over many further k-points): 30 s on 16 vCPUs (AMD EPYC).", "Together these used 23 vCPU-minutes."]}}